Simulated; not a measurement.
{"formula": "Ca2CuZn4Ga3", "space_group": "P-4m2", "property": "plasma frequency and Fermi velocity", "method": {"name": "r²SCAN", "program": "The DFT code and BoltzTraP2 26.3.1", "known_error": "In our tests on 28 metals, its plasma frequencies missed the measured ones by 13% in the median and were mostly too high, most of all in the magnets Fe and FeSn, at 1.7 and 2.6 times the measured."}, "notes": ["BoltzTraP2 interpolated the bands from 720 irreducible k-points. The sums over the Fermi surface are at 300 K, without spin–orbit coupling. The plasma frequency is Drude's, unscreened. All electrons are taken to have one mean free path λ, which isn't calculated. Correlations that make electrons heavier are left out."], "values": {"plasma_frequency_eV": 5.83, "rms_fermi_velocity_1e5_m_per_s": 7.63, "resistivity_times_mean_free_path_1e-16_ohm_m2": 11.7, "lowest_plasma_frequency_eV": 5.27, "highest_plasma_frequency_eV": 6.09, "resistivity_times_mean_free_path_along_best_axis_1e-16_ohm_m2": 10.2, "resistivity_times_mean_free_path_along_worst_axis_1e-16_ohm_m2": 16.2}, "structure": {"cell": {"a": 4.159, "c": 10.627}, "sites": [["Ca", "2g", 0, 0.5, 0.2459], ["Cu", "1a", 0, 0, 0], ["Zn", "1c", 0.5, 0.5, 0.5], ["Zn", "1d", 0, 0, 0.5], ["Zn", "2g", 0, 0.5, 0.8709], ["Ga", "1b", 0.5, 0.5, 0], ["Ga", "2g", 0, 0.5, 0.6383]], "relaxed_in": "r²SCAN", "starting_structure": "a calculated one from the Alexandria database"}, "ground_state": {"method": "r²SCAN", "program": "dft", "energy_above_hull_meV_per_atom": 57, "magnetic_order": "none"}, "notes_on_the_results": {"notes": ["The plasma frequency is 6.09 eV in the ab plane and 5.27 along c, with a root mean square of 5.83. On their own k-mesh, these sums have 0.41 states per eV and atom at the Fermi level.", "The resistivity times λ is 10.2 × 10⁻¹⁶ Ω m² in the ab plane and 16.2 along c, with a harmonic mean of 11.7."]}, "run_times": {"this_property": ["r²SCAN single point with band energies (10 atoms, 256 k-points, bands at 50 k-points): 19 s on 4 vCPUs (AMD EPYC).", "r²SCAN single point with band energies, 6 runs (10 atoms, 256 k-points): from 14 s (bands at 126 k-points) to 33 s (bands at 320 k-points) on 16 vCPUs, summing to 2.4 min.", "BoltzTraP2, band interpolation and Boltzmann transport, 4 runs (10 atoms, 6 bands): from 10 s (50 irreducible k-points) to 13 s (720 irreducible k-points) on 4 vCPUs (AMD EPYC), summing to 44 s.", "Together these used 43 vCPU-minutes."]}}